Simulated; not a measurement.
{"formula": "Ti2V2C3", "space_group": "C2/m", "property": "orbital make-up of the electronic states", "method": {"name": "r²SCAN, with Löwdin's projections of the states", "program": "our DFT code", "known_error": "In our tests on 61 crystals, our DFT code and VASP agreed within 0.05 eV on a centre and 1 point on a share nine times in ten, but another choice of orbitals often changes a share by 10 to 60% of itself, and typically moves a centre by 0.1 eV, or by 0.3 for an early metal's d and 0.7 for a metal's p."}, "notes": ["Our DFT code projects the states on free atoms' orbitals, made orthogonal by Löwdin's method, and our own script averages over energy, so counts and shares are approximate.", "A shell's centre is the mean energy of the middle 80% of its filled states, over all its element's atoms, and its marks are the means around their 10% and 90% points. Its count includes its share of the bonds, so a formally empty shell has one too.", "Energies are from the Fermi level, and states are counted down to −17 eV. A shell may have gaps between its marks, so its centre is a mean and needn't be a level. Weight in a distant band can pull a mark far out, and the centre too.", "Densities of states are of both spins, and are converged to about 5%, except beside narrow peaks and in dips. Those at the Fermi level are averaged over about 0.1 eV, so beside a steep edge they take in its tail.", "The rest of the states lies in shells that aren't named, such as most elements' outer s, or in no orbital, as between the atoms. Most metals' empty p shells aren't projected on, so their neighbours' counts and shares take in part of that weight."], "values": {"filled_shells": {"Ti 3d": {"electrons_per_atom": 2.8, "centre_eV": -2.99, "lower_mark_eV": null, "upper_mark_eV": -0.7}, "V 3d": {"electrons_per_atom": 3.8, "centre_eV": -2.78, "lower_mark_eV": -6.9, "upper_mark_eV": -0.5}, "C 2p": {"electrons_per_atom": 3.3, "centre_eV": -3.96, "lower_mark_eV": -5.7, "upper_mark_eV": -2.5}}, "states_at_the_fermi_level_per_eV_per_atom": 0.38, "mean_states_per_eV_per_atom_in_ranges_from_the_fermi_level": {"−1.5 to 0 eV": 0.45, "−0.3 to 0 eV": 0.29, "0 to 0.3 eV": 0.49, "0 to 1.5 eV": 0.56}, "shares_at_the_fermi_level_percent": {"V 3d": 64, "Ti 3d": 27, "C 2p": 7, "the rest": 3}, "states_at_the_fermi_level_per_eV_per_atom_of_its_element": {"Ti 3d": 0.35, "V 3d": 0.84, "C 2p": 0.059}}, "structure": {"cell": {"a": 10.065, "b": 3.021, "c": 5.115, "beta": 104.05}, "sites": [["Ti", "4i", 0.3807, 0, 0.1331], ["V", "4i", 0.1425, 0, 0.3521], ["C", "2a", 0, 0, 0], ["C", "4i", 0.2478, 0, 0.7437]], "relaxed_in": "r²SCAN", "starting_structure": "a calculated one from the Alexandria database"}, "ground_state": {"method": "r²SCAN", "program": "our DFT code", "energy_above_hull_meV_per_atom": 0, "magnetic_order": "none"}, "notes_on_the_results": {"notes": ["Part of Ti 3d lies far down, among the s bands, which pull its lower mark down to −8.0 eV, so that isn't given as a value.", "Within 1.5 eV of the Fermi level the density of states, per eV and atom and averaged over about 0.1 eV, is highest (0.72) at the lower end of that range. Within 1.5 eV of the Fermi level it is lowest (0.25) at −0.25 eV."]}, "run_times": {"this_property": ["Our DFT code, r²SCAN single point with density of states (7 atoms, 1,008 k-points, 6,877-point k-mesh for the density of states): 32 s on 16 vCPUs (AMD EPYC)."]}}